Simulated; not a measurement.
{"formula": "AlCrW2O8", "space_group": "P2/c", "property": "altermagnetism and spin splitting", "method": {"name": "r²SCAN+U (U = 1 eV on Cr and 3 eV on W)", "program": "dft", "known_error": "Its classing of a given order agreed with a second analysis for all 137 antiferromagnets in our tests, so it is as sure as the calculated order and structure."}, "notes": ["In the calculated order, spins are opposed in all of the W–W pairs at 3.00 Å and in none at 3.12 Å. The real crystal's pattern can be another.", "The values leave out spin–orbit coupling.", "The remaining notes are on the crystal's structure and ground state.", "The gap in r²SCAN+U may be too narrow, but a U on Mo or W can also open a gap in a crystal that is really a metal.", "The magnetic orders were compared without spin–orbit coupling, which is strong on W, and can change which is lowest.", "r²SCAN+U can choose the wrong magnetic order, or give one to a crystal that really has none."], "caution": "The crystal's structure or ground state is in some doubt; see the notes after the results.", "values": {"is_altermagnet": false, "largest_spin_moment_within_a_sphere_μB": 2.44, "best_other_order_less_best_altermagnet_meV_per_magnetic_atom": -12}, "structure": {"cell": {"a": 4.989, "b": 5.464, "c": 10.265, "beta": 118.2}, "sites": [["Al", "2e", 0, 0.15, 0.25], ["Cr", "2f", 0.5, 0.8594, 0.25], ["W", "4g", 0.2602, 0.338, 0.0032], ["O", "4g", 0.2025, 0.384, 0.6101], ["O", "4g", 0.2095, 0.1169, 0.138], ["O", "4g", 0.2688, 0.1227, 0.8643], ["O", "4g", 0.2951, 0.3716, 0.3778]], "relaxed_in": "r²SCAN+U (U = 1 eV on Cr and 3 eV on W)", "starting_structure": "a calculated one from the Materials Project"}, "ground_state": {"method": "r²SCAN+U", "program": "dft", "energy_above_hull_meV_per_atom": 48, "magnetic_order": "antiferromagnetic"}, "notes_on_the_results": {"notes": ["It isn't an altermagnet, since a translation takes one spin's atoms to the other's, which makes the two spins' bands the same at every k-point. Of the orders that were searched, the best altermagnet lies 12 meV per Cr or W atom higher. That compares the best order of each sort on the structure and k-points of the search's rougher runs, and so leaves out what each gains by relaxing.", "The remaining notes are on the crystal's structure and ground state.", "A U works against bonds between atoms of Mo or W, and favours moments in their place: in our tests with r²SCAN, it removed the pairs of MoO₂'s measured structure, and took the real La₂Mo₂O₇ from 9 to 67 meV per atom above the hull. Here such atoms have moments and lie near enough to bond, so those moments, the structure and any gap may be false, and the crystal may seem more stable than it is."]}}